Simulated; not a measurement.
{"formula": "C8H6O4", "space_group": "P2_1/c", "property": "orbital make-up of the electronic states", "method": {"name": "r²SCAN+rVV10, with Löwdin's projections of the states", "program": "our DFT code", "known_error": "In our tests on 61 crystals, our DFT code and VASP agreed within 0.05 eV on a centre and 1 point on a share nine times in ten, but another choice of orbitals often changes a share by 10 to 60% of itself, and typically moves a centre by 0.1 eV, or by 0.3 for an early metal's d and 0.7 for a metal's p."}, "notes": ["Our DFT code projects the states on free atoms' orbitals, made orthogonal by Löwdin's method, and our own script averages over energy, so counts and shares are approximate.", "A shell's centre is the mean energy of the middle 80% of its filled states, over all its element's atoms, and its marks are the means around their 10% and 90% points. Its count includes its share of the bonds, so a formally empty shell has one too.", "What a shell has below the lowest energy that is counted, as in the 2s bands of N, O and F, is left out, so its count can be short.", "Energies are from the valence-band top, and states are counted down to −12 eV. A shell may have gaps between its marks, so its centre is a mean and needn't be a level. Weight in a distant band can pull a mark far out, and the centre too.", "The shares of the highest filled and the lowest empty state are means over any states that are degenerate with them. Those within 0.3 eV can differ, since a flatter band nearby can outweigh that state.", "The rest of the states lies in shells that aren't named, such as most elements' outer s, or in no orbital, as between the atoms.", "The remaining notes are on the crystal's structure and ground state.", "In a crystal of molecules, the gap in r²SCAN+rVV10 was typically 35 to 45% narrower than by G₀W₀ in our tests."], "structure": {"cell": {"a": 6.504, "b": 5.145, "c": 11.285, "beta": 120.21}, "sites": [["C", "4e", 0.0255, 0.0255, 0.3795], ["C", "4e", 0.1193, 0.6855, 0.0948], ["C", "4e", 0.1437, 0.6615, 0.98], ["C", "4e", 0.3909, 0.5308, 0.6128], ["H", "4e", 0.0449, 0.0441, 0.2901], ["H", "4e", 0.3979, 0.1796, 0.1068], ["H", "4e", 0.4318, 0.1165, 0.8245], ["O", "4e", 0.2445, 0.6012, 0.6695], ["O", "4e", 0.2819, 0.6395, 0.4778]], "relaxed_in": "r²SCAN+rVV10", "starting_structure": "a measured one from the Crystallography Open Database"}, "values": {"filled_shells": {"C 2p": {"electrons_per_atom": 2.3, "centre_eV": -6.4, "lower_mark_eV": -9.6, "upper_mark_eV": -1.9}, "H 1s": {"electrons_per_atom": 0.6, "centre_eV": -6.9, "lower_mark_eV": -9.3, "upper_mark_eV": -3.4}, "O 2p": {"electrons_per_atom": 4.1, "centre_eV": -5.85, "lower_mark_eV": -9.6, "upper_mark_eV": -2.3}}, "shares_within_0.3_eV_of_the_valence_band_top_percent": {"C 2p": 50, "O 2p": 43, "H 1s": 5, "the rest": 2}, "shares_within_0.3_eV_of_the_conduction_band_bottom_percent": {"C 2p": 82, "O 2p": 6, "H 1s": 2, "the rest": 9}, "shares_of_the_highest_filled_state_percent": {"C 2p": 49, "O 2p": 45, "H 1s": 4, "the rest": 2}, "shares_of_the_lowest_empty_state_percent": {"C 2p": 81, "O 2p": 5, "H 1s": 4, "the rest": 10}}, "ground_state": {"method": "r²SCAN+rVV10", "program": "our DFT code", "energy_above_hull_meV_per_atom": 347, "magnetic_order": "none"}, "run_times": {"this_property": ["Our DFT code, r²SCAN+rVV10 single point with density of states (36 atoms, 60 k-points, 594-point k-mesh for the density of states): 38 s on 16 vCPUs (AMD EPYC)."]}}